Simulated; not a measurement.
{"formula": "TlUO3", "space_group": "Pm-3m", "property": "refractive index and optical absorption", "method": {"name": "r²SCAN+U by independent particles, moved to HSE06's gap, without excitons, local fields, phonons or spin–orbit coupling", "program": "dft", "known_error": "We have no test on magnets, and in our tests on 54 other crystals with direct gaps over 1.2 eV, it missed the refractive index measured below the gap by 3% on average."}, "notes": ["In a magnet one shift for all transitions is crude, and those within an ion's own shell, which colour many such crystals, are missing. With Tl and uranium, spin–orbit coupling could lower the edge by anything from almost nothing to about 1.2 eV, and no value from this spectrum is corrected for that. If p, d or f levels of Tl and uranium form a band edge, spin–orbit coupling mixes them, which can brighten a weak or forbidden transition, though not one that parity forbids. r²SCAN+U misplaces the f levels of uranium, so the transitions from or to them are unreliable.", "Spin–orbit coupling, which is left out, splits a partly filled f shell, and may change the gap and this spectrum markedly.", "The onsets share the error of HSE06's gap. We have no test on such magnets, and in our tests on four magnetic dioxides of actinides HSE06 missed the measured gap by 0.3 eV on average.", "The remaining notes are on the crystal's structure and ground state.", "The ground state's moments on uranium are the spins alone, without the orbital moments that spin–orbit coupling brings. The real moments on uranium, and their order, may be quite different, or they may vanish.", "In our tests on UO₂, CeO₂ and CeF₃, the gap in r²SCAN+U was about 1 to 3 eV too narrow (against the measured gaps in Chen and Kaltsoyannis, J. Phys. Chem. C 126, 11426, 2022; Lukens et al., Chemical Science, 2023; and Itoh et al., Journal of Luminescence, 2009).", "With spin–orbit coupling a gap in r²SCAN+U is usually too narrow, so it needn't be nearer the real one than the gap without.", "r²SCAN+U can choose the wrong magnetic order, or give one to a crystal that really has none."], "structure": {"cell": {"a": 4.334}, "sites": [["Tl", "1a", 0, 0, 0], ["U", "1b", 0.5, 0.5, 0.5], ["O", "3c", 0, 0.5, 0.5]], "relaxed_in": "r²SCAN+U (U = 1 eV on uranium)", "starting_structure": "a calculated one from the Materials Project"}, "values": {"refractive_index_at_long_wavelengths": 2.28, "electronic_permittivity": 5.21, "refractive_index_at_589_nm": 2.35, "abbe_number": 25, "onset_of_direct_absorption_at_1_per_μm_eV": 4.69, "onset_above_band_gap_eV": 1.1, "onset_of_direct_absorption_at_10_per_μm_eV": 4.92, "direct_absorption_at_589_nm_per_μm": 0, "efficiency_of_an_ideal_solar_cell_0.5_μm_thick_by_direct_absorption_percent": 0.1}, "ground_state": {"method": "r²SCAN+U", "program": "dft", "energy_above_hull_meV_per_atom": 0, "magnetic_order": "antiferromagnetic"}, "notes_on_the_results": {"notes": ["Every transition is moved up by 1.30 eV, which makes the least direct gap 3.64 eV, as in HSE06. The band gap in HSE06 is 3.58 eV, and without phonons nothing is absorbed between the two.", "The transition across r²SCAN+U's least direct gap is forbidden or nearly so: its Kane energy 2|p|²/m is under 0.01 eV. The first transition at that point whose mean Kane energy is 1 eV or more lies 1.30 eV higher.", "Direct absorption that is under 1 per μm, but can still matter in a thick piece, begins at the least direct gap of 3.64 eV.", "Up to 11 eV, the mean ε₂, smoothed by 0.1 eV, has peaks of 6.6 at 5.8 eV and 12 at 7.1 eV."]}, "run_times": {"this_property": ["HSE06 single point, 2 runs (10 atoms, 4×4×4 k-mesh, spin-polarised): 22 to 29 s each on 16 vCPUs (AMD EPYC).", "PBEsol+U single point, 2 runs (10 atoms, 16 k-points, spin-polarised): 4 s each on 4 vCPUs (Intel Xeon).", "PBEsol+U search for the lowest filling of the orbitals (10 atoms, 16 k-points, spin-polarised, light settings): 3 s on 4 vCPUs (Intel Xeon).", "r²SCAN+U single point with independent-particle optics, 2 runs (10 atoms, 6×6×6 k-mesh, spin-polarised): 18 s (1 k-point for the optics, 40 empty bands) and 1.8 min (58 empty bands, k·p interpolation between the k-points) on 4 vCPUs (Intel Xeon).", "Together these used 23 vCPU-minutes."]}}